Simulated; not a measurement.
{"formula": "K3TaSe4", "space_group": "Pnma", "property": "band gap", "method": {"name": "HSE06, without phonons or spin–orbit coupling, but for the values that name the coupling", "program": "dft", "known_error": "In our tests on 150 semiconductors to which it gave 1 to 4 eV, HSE06 missed the measured gap by 0.3 eV on average, and was up to about 1 eV too narrow in ionic ones."}, "notes": ["The change that spin–orbit coupling makes to the gap is from HSE06 made self-consistent with it."], "structure": {"cell": {"a": 9.59, "b": 11.022, "c": 9.652}, "sites": [["K", "4c", 0.1293, 0.25, 0.0883], ["K", "8d", 0.0563, 0.5455, 0.2915], ["Ta", "4c", 0.2116, 0.25, 0.5156], ["Se", "4c", 0.19, 0.25, 0.762], ["Se", "4c", 0.4824, 0.25, 0.0847], ["Se", "8d", 0.1663, 0.5706, 0.9475]], "relaxed_in": "r²SCAN+rVV10", "starting_structure": "a calculated one from the Materials Cloud three-dimensional crystals database, as copied in the data set Massive Atomic Diversity"}, "values": {"band_gap_eV": 3.05, "gap_type": "direct", "valence_top_at": "Γ", "conduction_bottom_at": "Γ", "least_direct_gap_eV": 3.05, "band_gap_with_spin_orbit_eV": 3.02, "least_direct_gap_with_spin_orbit_eV": 3.02}, "ground_state": {"method": "r²SCAN+rVV10", "program": "dft", "energy_above_hull_meV_per_atom": 0, "band_gap_eV": 2.52, "band_gap_with_spin_orbit_eV": 2.49, "magnetic_order": "none"}, "run_times": {"this_property": ["HSE06 single point with band energies (32 atoms, 4 k-points, bands at 4 k-points): 32 s on 32 vCPUs (AMD EPYC).", "HSE06 single point (32 atoms, 4 k-points): 18 s on 32 vCPUs (AMD EPYC).", "HSE06+SOC single point (32 atoms, 4 k-points): 2.8 min on 32 vCPUs (Intel Xeon).", "Together these used 1.9 vCPU-hours."]}}